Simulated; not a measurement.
{"formula": "Pt2In3", "space_group": "P-3m1", "property": "phonon spectrum", "method": {"name": "harmonic phonons by finite displacements in r²SCAN", "program": "The DFT code for the forces and phonopy 4.13 for the interpolation, with our own scripts for the force constants and sums", "known_error": "In our tests on crystals that r²SCAN makes metals without moments, the entropy at 298 K was typically 2% from the measured one and at worst 13% too low (13 crystals), the highest optical frequency at Γ, without any longitudinal shift, typically 4% and at worst 14% (14), and the zone's boundary wasn't tested."}, "notes": ["The force constants are from frozen waves at 4 distinct wavevectors, on a superlattice that is at least 9 Å across.", "The electrons are smeared by 0.15 eV, which weakens any anomaly that comes from the Fermi surface.", "On a superlattice under 10 Å across the displacements may be off by 5% or more, since it has few of the long waves on which they rest.", "The sums over the modes are given whether or not the crystal survives to each temperature, and leave out anharmonicity, thermal expansion and the electrons' part.", "The k-points can move a metal's low modes far: in our tests a denser mesh raised one by half in one metal, and made a large imaginary one real in another.", "An instability that the Fermi surface causes between the calculated wavevectors could be missed, as could a weak one to a uniform strain.", "The Debye temperature is that of a Debye spectrum with the same mean frequency, and can lie far from the usual one, which rests on the sound waves.", "The dispersion's lines are in the reciprocal axes of the conventional cell, and run from Γ up to the wave that doubles the primitive cell. A point with * is interpolated, which is least sure for the lowest branches, and can make a real mode imaginary. On a superlattice under 10 Å across, a low mode with * can be off by half or more, as one was in our test of HfVGe.", "The values leave out spin–orbit coupling."], "structure": {"cell": {"a": 4.566, "c": 5.569}, "sites": [["Pt", "2d", "1/3", "2/3", 0.1623], ["In", "1a", 0, 0, 0], ["In", "2d", "1/3", "2/3", 0.6504]], "relaxed_in": "r²SCAN", "starting_structure": "a calculated one from the Materials Project"}, "values": {"has_imaginary_modes": false, "highest_frequency_cm-1": 188, "optical_frequencies_at_gamma_cm-1": [67, 67, 90, 94, 104, 104, 134, 134, 163, 163, 169, 177], "frequencies_at_zone_boundary_cm-1": {"A": [43, 43, 57, 57, 88, 96, 106, 111, 111, 132, 132, 162, 163, 163, 168], "L": [46, 61, 74, 77, 80, 83, 91, 100, 110, 130, 134, 151, 170, 171, 187], "M": [55, 56, 60, 68, 70, 89, 96, 99, 109, 121, 125, 160, 175, 176, 188]}, "dispersion_cm-1": {"(ζ, 0, 0)": {"ζ = 0": [0, 0, 0, 67, 67, 90, 94, 104, 104, 134, 134, 163, 163, 169, 177], "ζ = 1/8*": [16, 22, 37, 68, 69, 89, 94, 103, 104, 130, 131, 164, 166, 170, 179], "ζ = 1/4*": [30, 40, 66, 70, 73, 84, 91, 100, 106, 123, 126, 163, 170, 173, 184], "ζ = 3/8*": [43, 54, 66, 69, 76, 88, 91, 99, 109, 122, 122, 161, 174, 175, 187], "ζ = 1/2": [55, 56, 60, 68, 70, 89, 96, 99, 109, 121, 125, 160, 175, 176, 188]}, "(ζ, ζ, 0)": {"ζ = 0": [0, 0, 0, 67, 67, 90, 94, 104, 104, 134, 134, 163, 163, 169, 177], "ζ = 1/6*": [35, 45, 70, 71, 78, 83, 86, 100, 108, 118, 128, 164, 169, 175, 185], "ζ = 1/4*": [48, 57, 68, 70, 79, 83, 92, 97, 107, 116, 136, 162, 167, 181, 187], "ζ = 1/3*": [56, 60, 60, 71, 82, 82, 93, 100, 100, 120, 143, 162, 162, 185, 185], "ζ = 1/2": [55, 56, 60, 68, 70, 89, 96, 99, 109, 121, 125, 160, 175, 176, 188]}, "(0, 0, ζ)": {"ζ = 0": [0, 0, 0, 67, 67, 90, 94, 104, 104, 134, 134, 163, 163, 169, 177], "ζ = 1/8*": [14, 14, 31, 66, 66, 93, 95, 105, 105, 134, 134, 163, 163, 169, 176], "ζ = 1/4*": [27, 27, 58, 64, 64, 95, 100, 108, 108, 133, 133, 163, 163, 166, 173], "ζ = 3/8*": [38, 38, 60, 60, 79, 96, 105, 110, 110, 132, 132, 163, 163, 163, 169], "ζ = 1/2": [43, 43, 57, 57, 88, 96, 106, 111, 111, 132, 132, 162, 163, 163, 168]}}, "density_of_states": {"bin_width_cm-1": 10, "percent_of_modes": [0, 0, 1, 2, 4, 7, 11, 6, 9, 10, 10, 4, 5, 4, 1, 5, 8, 7, 7]}, "mean_frequency_cm-1": 109, "mean_frequency_by_element_cm-1": {"Pt": 88, "In": 123}, "debye_temperature_of_the_mean_frequency_K": 210, "widest_gap_cm-1": 0, "zero_point_energy_meV_per_atom": 20.3, "vibrational_free_energy_meV_per_atom": {"50 K": 19, "100 K": 12, "200 K": -16, "298 K": -55, "600 K": -221, "1000 K": -501}, "vibrational_entropy_J_per_K_mol_atoms": {"50 K": 7.2, "100 K": 18.6, "200 K": 33.9, "298 K": 43.5, "600 K": 60.7, "1000 K": 73.4}, "isochoric_heat_capacity_J_per_K_mol_atoms": {"50 K": 12.4, "100 K": 20.1, "200 K": 23.5, "298 K": 24.3, "600 K": 24.8, "1000 K": 24.9}, "isochoric_specific_heat_at_298_K_J_per_g_K": 0.165, "mean_on_site_force_constant_N_per_m": {"Pt": 104, "In": 116}, "rms_displacement_along_one_axis_at_298_K_Å": {"Pt": 0.09, "In": 0.089}, "rms_displacement_along_one_axis_at_0_K_Å": {"Pt": 0.034, "In": 0.038}, "rms_displacement_by_axis_at_298_K_Å": {"Pt": {"c": 0.081, "perpendicular to c": 0.094}, "In": {"c": 0.086, "perpendicular to c": 0.091}}}, "ground_state": {"method": "r²SCAN", "program": "dft", "energy_above_hull_meV_per_atom": 14, "magnetic_order": "none"}, "notes_on_the_results": {"notes": ["The zone's boundary is listed only where a wave doubles the cell. The softest mode there has 69% of its kinetic energy on Pt and 31% on In, and moves the atoms mostly perpendicular to c.", "The spectrum has no gap wider than 6 cm⁻¹."]}, "run_times": {"this_property": ["r²SCAN single point (5 atoms, 1,152 k-points): 7 s on 4 vCPUs (AMD EPYC).", "r²SCAN single point, 21 runs: from 15 s (5 atoms, 1,152 k-points) to 58 s (10 atoms, 576 k-points) on 16 vCPUs, summing to 10 min.", "phonopy, phonon spectrum and thermal properties from given force constants (5 atoms): 1 s on 4 vCPUs (Intel Xeon).", "phonopy, phonon density of states from given force constants (5 atoms): 1 s on 4 vCPUs (Intel Xeon).", "phonopy, phonon dispersion from given force constants (5 atoms): 1 s on 4 vCPUs (Intel Xeon).", "Together these used 2.8 vCPU-hours."]}}